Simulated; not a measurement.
{"formula": "Ca2PbSnTe4", "space_group": "P4/mmm", "property": "relaxed structure and formation energy", "method": {"name": "r²SCAN+rVV10", "program": "dft", "known_error": "On compounds with a large volume per atom in our tests, it missed measured formation enthalpies by 0.06 eV per atom and volumes by 1.7% on average. Its competing phases and elements may have used any of our builds. Put on one zero, their energies agreed within 0.13 meV per atom in nine of ten, but about one magnetic run in fifty ended in another state."}, "notes": ["A learned potential took the relaxation's first steps, and DFT finished it. No distortion of lower symmetry was looked for, except any that an order of spins or orbitals brings, so the crystal may be unstable against one.", "The values with spin–orbit coupling rest on a further run, with no atom moved. All the others leave it out. In our tests on four compounds of Pb, formation energies lay 0.12 eV per atom below measured enthalpies on average without the coupling, and 0.03 below with it.", "The hull is built from a list of measured and predicted phases of these elements, in the same method. Most of those were relaxed by a learned potential and then loosely by DFT, which in a few left the potential's cell as it was.", "Without spin–orbit coupling, which lowers free atoms of Tl, Pb, Bi and Po, the cohesive energy is too high.", "A label such as Te1 counts that element's sites, in the structure's order.", "The formation energy is relative to fcc Ca, fcc Pb, grey Sn and trigonal Te.", "Our list of phases has no other structure of this formula, so none was compared.", "Its two gaps alone don't show whether spin–orbit coupling has inverted the bands.", "Without spin–orbit coupling, the gap in r²SCAN+rVV10 of a compound of Pb, Bi or Po can be far wider than the real one, as it is in PbTe and Bi₂Te₃.", "With spin–orbit coupling a gap in r²SCAN+rVV10 is usually too narrow, unless the bands are inverted, so it needn't be nearer the real one than the gap without."], "caution": "Some of these results are doubtful; see the notes after them.", "values": {"formation_energy_eV_per_atom": -1.147, "energy_above_hull_meV_per_atom": 9, "cohesive_energy_eV_per_atom": 3.77, "band_gap_eV": 0.61, "gap_is_direct": true, "least_direct_gap_eV": 0.61, "density_g_per_cm3": 5.83, "volume_Å3_per_atom": 32.63, "magnetic_order": "none", "formation_energy_with_spin_orbit_eV_per_atom": -1.116, "band_gap_with_spin_orbit_eV": 0.08, "least_direct_gap_with_spin_orbit_eV": 0.08, "dimensions_of_bonding": 3, "is_polar": false, "nearest_neighbours_Å": {"Sn–Te": 3.16, "Ca–Te": 3.19, "Pb–Te": 3.19}, "neighbours": {"Ca": "6 Te (5 at 3.19 and 1 at 3.20 Å) [CaTe₆ octahedron]", "Pb": "6 Te (4 at 3.19 and 2 at 3.23 Å) [PbTe₆ octahedron]", "Sn": "6 Te (2 at 3.16 and 4 at 3.19 Å) [SnTe₆ octahedron]", "Te1": "4 Pb at 3.19 Å and 2 Ca at 3.20 Å", "Te2": "2 Ca at 3.19 Å and 4 Sn at 3.19 Å", "Te3": "1 Sn at 3.16 Å, 4 Ca at 3.19 Å and 1 Pb at 3.23 Å"}, "lowest_mixture_of_other_formulas": [{"formula": "CaTe", "space_group": "Fm-3m", "share_of_atoms": 0.5, "formation_energy_eV_per_atom": -1.927, "structure_is_from": "the Materials Project"}, {"formula": "PbTe", "space_group": "Fm-3m", "share_of_atoms": 0.25, "formation_energy_eV_per_atom": -0.489, "structure_is_from": "the Materials Project"}, {"formula": "SnTe", "space_group": "Fm-3m", "share_of_atoms": 0.25, "formation_energy_eV_per_atom": -0.283, "structure_is_from": "the Materials Project"}], "energy_above_that_mixture_meV_per_atom": 9}, "structure": {"cell": {"a": 4.518, "c": 12.788}, "sites": [["Ca", "2g", 0, 0, 0.2504], ["Pb", "1c", 0.5, 0.5, 0], ["Sn", "1d", 0.5, 0.5, 0.5], ["Te", "1a", 0, 0, 0], ["Te", "1b", 0, 0, 0.5], ["Te", "2h", 0.5, 0.5, 0.2529]], "relaxed_in": "r²SCAN+rVV10", "before_relaxation": {"source": "a calculated one, made by putting other elements into a structure from the Materials Project or the Crystallography Open Database and relaxing it with the learned potential PET-OMat", "space_group": "P4/mmm", "cell": {"a": 4.564, "c": 12.898}, "sites": [["Ca", "2g", 0, 0, 0.2509], ["Pb", "1c", 0.5, 0.5, 0], ["Sn", "1d", 0.5, 0.5, 0.5], ["Te", "1a", 0, 0, 0], ["Te", "1b", 0, 0, 0.5], ["Te", "2h", 0.5, 0.5, 0.2527]]}}, "notes_on_the_results": {"notes": ["With a gap as narrow as this crystal's, r²SCAN+rVV10 can put the wrong valley lowest, as it does in Ge.", "Through its 6 Te, Ca shares edges with 4 Ca, 4 Pb and 4 Sn, and corners with 6 Ca (Ca–Te–Ca 179 to 180°). Through its 6 Te, Pb shares edges with 8 Ca and 4 Pb, and corners with 4 Pb (Pb–Te–Pb 180°) and 2 Sn. Through its 6 Te, Sn shares edges with 8 Ca and 4 Sn, and corners with 2 Pb and 4 Sn (Sn–Te–Sn 180°).", "No moments survive from a start with parallel spins.", "The band gap is direct, at X."]}, "run_times": {"relaxation_and_ground_state": ["r²SCAN+rVV10 single point, 3 runs (8 atoms): from 3 s (50 k-points) to 15 s (32 k-points, spin-polarised) on 4 vCPUs, summing to 32 s.", "r²SCAN+rVV10 relaxation (8 atoms, 100 k-points, 4 steps): 5 s on 16 vCPUs (AMD EPYC).", "r²SCAN+rVV10 single point with band energies, 2 runs (8 atoms, 100 k-points): 9 s (bands at 4 k-points) and 22 s (bands at 69 k-points) on 4 vCPUs (Intel Xeon).", "r²SCAN+rVV10+SOC single point with band energies (8 atoms, 50 k-points, bands at 10 k-points): 44 s on 4 vCPUs (AMD EPYC 7R43).", "r²SCAN+rVV10+SOC single point with band energies (8 atoms, 50 k-points, with a search for the band edges over many further k-points): 12 s on 16 vCPUs (AMD EPYC).", "Together these used 12 vCPU-minutes."]}}